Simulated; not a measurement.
{"formula": "FeOF", "space_group": "P2_1/c", "property": "orbital make-up of the electronic states", "method": {"name": "r²SCAN+U (U = 2.5 eV on Fe), with Löwdin's projections of the states", "program": "our DFT code", "known_error": "In our tests on eleven compounds of Cr to Ni, VASP's U, which acts on other orbitals than our DFT code's, gave the d states 1 to 9 points more of the valence edge, in one made the lowest empty state another band's, and moved the d states' centre up by up to 0.4 eV and the anion's p down by up to 0.6 in the five where those were compared, while another choice of orbitals often changes a share by 10 to 60% of itself."}, "notes": ["Our DFT code projects the states on free atoms' orbitals, made orthogonal by Löwdin's method, and our own script averages over energy, so counts and shares are approximate.", "A shell's centre is the mean energy of the middle 80% of its filled states, over all its element's atoms, and its marks are the means around their 10% and 90% points. Its count includes its share of the bonds, so a formally empty shell has one too.", "What a shell has below the lowest energy that is counted, as in the 2s bands of N, O and F, is left out, so its count can be short.", "Energies are from the valence-band top, and states are counted down to −12 eV. A shell may have gaps between its marks, so its centre is a mean and needn't be a level. Weight in a distant band can pull a mark far out, and the centre too.", "The U lowers the filled states of the shell that it acts on and raises the empty ones, so these figures depend on its size.", "The shares of the highest filled and the lowest empty state are means over any states that are degenerate with them. Those within 0.3 eV can differ, since a flatter band nearby can outweigh that state.", "The rest of the states lies in shells that aren't named, such as most elements' outer s, or in no orbital, as between the atoms. Most metals' empty p shells aren't projected on, so their neighbours' counts and shares take in part of that weight.", "The remaining notes are on the crystal's structure and ground state.", "In our tests on oxides, the gap in r²SCAN with a U missed measured ones by 0.5 eV on average, and was about as often too wide as too narrow.", "r²SCAN+U can choose the wrong magnetic order, or give one to a crystal that really has none."], "caution": "The crystal's structure or ground state is in some doubt; see the notes after the results.", "structure": {"cell": {"a": 5.016, "b": 4.632, "c": 5.666, "beta": 91.19}, "sites": [["Fe", "4e", 0.219, 0.0263, 0.1667], ["O", "4e", 0.0817, 0.2257, 0.8891], ["F", "4e", 0.4241, 0.7353, 0.3734]], "relaxed_in": "r²SCAN+U (U = 2.5 eV on Fe)", "starting_structure": "a calculated one from the Materials Project"}, "values": {"filled_shells": {"Fe 3d": {"electrons_per_atom": 5.6, "centre_eV": -5.28, "lower_mark_eV": -6.8, "upper_mark_eV": -1.3}, "O 2p": {"electrons_per_atom": 5.1, "centre_eV": -2.29, "lower_mark_eV": -5.8, "upper_mark_eV": -0.3}, "F 2p": {"electrons_per_atom": 5.7, "centre_eV": -4.1, "lower_mark_eV": -6.3, "upper_mark_eV": -2.4}}, "shares_within_0.3_eV_of_the_valence_band_top_percent": {"O 2p": 78, "Fe 3d": 16, "F 2p": 5, "the rest": 2}, "shares_within_0.3_eV_of_the_conduction_band_bottom_percent": {"Fe 3d": 91, "O 2p": 6, "F 2p": 2, "the rest": 2}, "shares_of_the_highest_filled_state_percent": {"O 2p": 71, "Fe 3d": 19, "F 2p": 8, "the rest": 1}, "shares_of_the_lowest_empty_state_percent": {"Fe 3d": 93, "O 2p": 3, "F 2p": 2, "the rest": 2}}, "ground_state": {"method": "r²SCAN+U", "program": "our DFT code", "energy_above_hull_meV_per_atom": 14, "magnetic_order": "antiferromagnetic"}, "notes_on_the_results": {"notes": ["The remaining notes are on the crystal's structure and ground state.", "Another structure of this formula, one from the Materials Project in space group P4_2/m, lies 12 meV per atom below the crystal."]}, "run_times": {"this_property": ["Our DFT code, r²SCAN+U single point with density of states (12 atoms, 150 k-points, 1,320-point k-mesh for the density of states, spin-polarised): 84 s on 16 vCPUs (Intel Xeon)."]}}